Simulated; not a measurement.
{"formula": "Ag2BeSiTe4", "space_group": "I-4", "property": "surface energy and band edges", "of": {"face": "(1 0 1)", "terminations": ["half a plane of Ag, with Te at 0.87 Å beneath it as cut", "half a plane of Ag, with Te at 0.63 Å beneath it as cut"]}, "method": {"name": "r²SCAN+rVV10 on a slab", "program": "dft"}, "notes": ["The cut leaves half of one plane on each side, and a face that ends in a whole plane can have very different values.", "The cut breaks 7.4 Ag–Te (2.76 to 2.78 Å) and 2.5 Be–Te (2.44 Å) bonds per nm², for the two new faces together.", "The slab's two sides differ, so its energy and stress are their means, and any pair of numbers is in the order of the terminations.", "The slab is bare and stoichiometric. A learned potential (PET-OMat) chose its cut.", "The values leave out spin–orbit coupling.", "The remaining notes are on the crystal's structure and ground state.", "r²SCAN+rVV10 puts Cu's and Ag's filled d levels too high, so such a compound's gap is typically 0.6 to 1.1 eV too narrow, and can close.", "With spin–orbit coupling a gap in r²SCAN+rVV10 is usually too narrow, so it needn't be nearer the real one than the gap without."], "caution": "Some of these results are doubtful; see the notes after them.", "structure": {"cell": {"a": 6.231, "c": 11.378}, "sites": [["Ag", "2a", 0, 0, 0], ["Ag", "2c", 0, 0.5, 0.25], ["Be", "2b", 0, 0, 0.5], ["Si", "2d", 0, 0.5, 0.75], ["Te", "8g", 0.2119, 0.2455, 0.6205]], "relaxed_in": "r²SCAN+rVV10", "starting_structure": "a calculated one from the Alexandria database", "slab": {"atoms": 64, "thickness_A": 21.9, "surface_cell": {"a": 7.2, "b": 11.38, "gamma": 99.1}}}, "values": {"mean_surface_energy_J_per_m2": null, "ionisation_energy_eV": null, "electron_affinity_eV": null}, "ground_state": {"method": "r²SCAN+rVV10", "program": "dft", "energy_above_hull_meV_per_atom": 4, "magnetic_order": "none"}, "notes_on_the_results": {"notes": ["As cut, the slab has an electric field inside, from a polar cut or from charge that passes between its sides, and it wasn't relaxed. Another termination of this face needn't have one. Such a field tilts a slab's levels, and makes its energy depend on its thickness. So its figures are unreliable, and none is given as a value."], "on_the_method": {"known_error": "None applies, since it gives no value."}}, "run_times": {"this_property": ["The learned potential PET-OMat, first guess at the structure, which DFT may not use (8 atoms): 11 s on 4 vCPUs (AMD EPYC).", "The learned potential PET-OMat, screening and relaxations of candidate slabs, 4 runs (at most 128 atoms): from 78 s (1 face) to 6.8 min (14 faces) on 16 vCPUs (AMD EPYC), summing to 11 min.", "r²SCAN+rVV10 single point, 33 runs: from 11 s (16 atoms, 30 k-points) to 6.6 min (64 atoms, 45 k-points, cell with vacuum) on 16 vCPUs (AMD EPYC), summing to 46 min.", "r²SCAN+rVV10 single point, 5 runs: from 11 s (8 atoms, 54 k-points) to 28 s (8 atoms, 165 k-points) on 4 vCPUs (AMD EPYC), summing to 93 s.", "r²SCAN+rVV10 relaxation in a fixed cell, 9 runs (cell with vacuum): from 41 s (32 atoms, 6 k-points, 7 steps) to 2.9 min (40 atoms, 36 k-points, 7 steps) on 16 vCPUs (AMD EPYC), summing to 14 min.", "HSE06 single point with band energies (8 atoms, 75 k-points, bands at 4 k-points): 41 s on 16 vCPUs (AMD EPYC).", "r²SCAN+rVV10 single point with band energies, 2 runs (8 atoms, bands at 1 k-point): 8 s (75 k-points) and 9 s (32 k-points) on 4 vCPUs (AMD EPYC).", "r²SCAN+rVV10 single point with band energies, 3 runs (cell with vacuum): from 1.9 min (48 atoms, 15 k-points, bands at 17 k-points) to 3.6 min (80 atoms, 6 k-points, bands at 14 k-points) on 16 vCPUs (AMD EPYC), summing to 8.0 min.", "HSE06 single point, 3 runs (cell with vacuum): from 10 min (24 atoms, 9 k-points) to 18 min (32 atoms, 6 k-points) on 16 vCPUs (AMD EPYC), summing to 42 min.", "HSE06 single point (48 atoms, 4 k-points, cell with vacuum): 28 min on 32 vCPUs (AMD EPYC).", "Together these used 48 vCPU-hours.", "These runs were for 7 cuts of its faces together."]}}